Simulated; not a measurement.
{"formula": "MgTi4S8", "space_group": "R-3m", "property": "plasma frequency and Fermi velocity", "method": {"name": "r²SCAN", "program": "The DFT code and BoltzTraP2 26.3.1", "known_error": "In our tests on 28 metals, its plasma frequencies missed the measured ones by 13% in the median and were mostly too high, most of all in the magnets Fe and FeSn, at 1.7 and 2.6 times the measured."}, "notes": ["BoltzTraP2 interpolated the bands from 231 irreducible k-points. The sums over the Fermi surface are at 300 K, without spin–orbit coupling. The plasma frequency is Drude's, unscreened. All electrons are taken to have one mean free path λ, which isn't calculated. Correlations that make electrons heavier are left out.", "These are the figures of the magnetic order that is given, and can change much with that order.", "The remaining notes are on the crystal's structure and ground state.", "Without a U, r²SCAN can turn an insulating sulfide or selenide with moments into a metal, as r²SCAN did GaV₄S₈ in our tests, though most such metals had no gap in HSE06 either.", "r²SCAN can give a metal moments that are too large, or that the real one lacks, and can choose the wrong order."], "values": {"plasma_frequency_eV": 2.15, "rms_fermi_velocity_1e5_m_per_s": 2.89, "resistivity_times_mean_free_path_1e-16_ohm_m2": 32.3, "lowest_plasma_frequency_eV": 1.95, "highest_plasma_frequency_eV": 2.51, "resistivity_times_mean_free_path_along_best_axis_1e-16_ohm_m2": 24.1, "resistivity_times_mean_free_path_along_worst_axis_1e-16_ohm_m2": 38.9, "spin_polarisation_of_current_percent": 31}, "structure": {"cell": {"a": 7.049, "c": 17.155}, "sites": [["Mg", "3a", 0, 0, 0], ["Ti", "3b", 0, 0, 0.5], ["Ti", "9e", 0.5, 0, 0], ["S", "6c", 0, 0, 0.255], ["S", "18h", 0.1621, 0.8379, 0.5839]], "relaxed_in": "r²SCAN", "starting_structure": "a calculated one from the Alexandria database"}, "ground_state": {"method": "r²SCAN", "program": "dft", "energy_above_hull_meV_per_atom": 28, "magnetic_order": "ferromagnetic"}, "notes_on_the_results": {"notes": ["The plasma frequency is 1.95 eV in the ab plane and 2.51 along c, with a root mean square of 2.15.", "The resistivity times λ is 38.9 × 10⁻¹⁶ Ω m² in the ab plane and 24.1 along c, with a harmonic mean of 32.3.", "The mean plasma frequency is 1.74 eV for the majority spin and 1.26 eV for the minority spin, which add in squares. In these sums the two spins have 0.28 and 0.12 states per eV and atom, with root-mean-square velocities of 2.80 and 3.09 × 10⁵ m/s. With one relaxation time, the current's spin polarisation is 31%, in favour of the majority spin.", "The remaining notes are on the crystal's structure and ground state.", "Another structure of this formula, one from Alexandria in space group C2/m, lies 27 meV per atom below the crystal."]}, "run_times": {"this_property": ["r²SCAN single point with band energies, 5 runs (13 atoms, 8×8×8 k-mesh, spin-polarised): from 12 s (bands at 44 k-points) to 42 s (bands at 320 k-points) on 16 vCPUs, summing to 1.8 min.", "BoltzTraP2, band interpolation and Boltzmann transport, 3 runs (13 atoms, 9 bands): from 3 s (44 irreducible k-points) to 3 s (231 irreducible k-points) on 4 vCPUs (AMD EPYC), summing to 9 s.", "Together these used 29 vCPU-minutes."]}}